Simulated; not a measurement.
{"subject": "Diffusion of one Ru adatom on bare TaC(100)", "series": ["Adatoms on bare TaC(100), in which the adatom changes", "Ru adatoms on bare faces of compounds and semiconductors, in which the substrate changes"], "substrate": "The cell has Ta₃₆C₃₆ and one adatom, in 9.45 × 9.45 Å at 90°, and is 22.2 Å high. The slab was cut from the bulk crystal, with 4 atomic layers. The lowest 2 are held at the bulk's places. Its lattice constants are r²SCAN+rVV10's. The clean slab was relaxed in each semilocal method, also from one random shake, which found nothing lower by over 0.02 eV.", "method": {"r²SCAN+rVV10": "Plane-wave PAW in the DFT code, with a cutoff of 450 eV (the middle of a smooth one), 4 × 4 k-points shifted off Γ, Gaussian smearing of 0.15 eV extrapolated to zero, and a dipole correction. Sites and saddles were run without spin, unless a test of each found a lower magnetic state. Each site and saddle is converged to 0.03 eV/Å on DFT's own forces, and each saddle's DFT curvature along its path is negative or nearly zero, unless a doubt says otherwise. Forces had an SCF tolerance of 1e-6 eV an atom, which is looser than the default. Each energy had the default, and the program's search for lower electronic states.", "rev-vdW-DF2": "Converged in the same way in the same cell, with a cutoff of 420 eV. Its points began at r²SCAN+rVV10's, and it had no search of its own for other sites or paths.", "RPBE": "Converged in the same way in the same cell, with a cutoff of 420 eV. Its points began at r²SCAN+rVV10's, and it had no search of its own for other sites or paths.", "search": "The learned potential PET-MAD-S v1.6.0, corrected to this case's 16 r²SCAN+rVV10 points, proposed the structures. From 6 unlike places it found 2 sites and traced 2 paths between sites. Exchange with the surface's atoms isn't covered. Every energy here is DFT's, but which sites a saddle joins, and the stability of each point in other directions, rest on that corrected potential.", "left_out": "The energies have no zero-point or thermal part, and no spin–orbit coupling. The cell is neutral, and the surface has no defects but those named."}, "known_errors": ["Against 87 measured barriers on flat faces, mostly of metals, r²SCAN+rVV10's median error is 26% (0.08 eV), more often too high than too low, which misses our mark of 20%. Between cases that share an adatom or a substrate and differ by over 0.1 eV, it has the right order in 169 of 186 pairs, with a mean error of 47% of the mean difference. The measurements have errors too, and those of different laboratories sometimes differ severalfold. Only 9 of them aren't on metals (Ge(001), Si(001), TiO2(110), graphene), and there the median error is 31% (0.09 eV), or 26% in PBEsol.", "Against 26 measured adsorption energies of metal atoms, nearly all on metals, r²SCAN+rVV10's median error is 26% (0.53 eV; always guessing the measured median gives 15%), and it binds too strongly in 21. That misses our mark of 10%.", "A harder search from other starts, begun on another potential, was made for 19 random cases of this sort (4 slower ones, on the less symmetric faces above all, had not ended, and may do worse). It changed 1 of 18 barriers by over 0.03 eV (+0.12 eV), and 3 more had a value in only one of the searches. Rearranged structures are only met by chance, and it met one over 0.1 eV below the usual search's lowest in 4 of those cases. In one its lowest site was 0.1 eV (3%) lower.", "Thicker or wider slabs of this sort weren't tried with an adatom."], "meanings": "An adsorption energy is from the clean slab and the free atom, and is negative where the atom binds. A barrier for hopping is the highest saddle on the lowest route that was found from the adatom's lowest site to a copy of it, less that site's energy. A structure counts as rearranged, and not as a site, if an atom of the slab has left its place, or if the adatom lies over 2 Å below where it would touch the slab from above (by covalent radii).", "energies_eV": {"barrier for hopping, in the easiest direction": {"r²SCAN+rVV10": 0.16, "rev-vdW-DF2": 0.191, "RPBE": 0.248}, "adsorption energy": {"r²SCAN+rVV10": -4.565, "rev-vdW-DF2": -5.193, "RPBE": -4.196}}, "agreement_between_methods": ["The barrier for hopping spans 0.088 eV among these 3 methods, or 44% of their mean size.", "The adsorption energy spans 0.997 eV among these 3 methods, or 21% of their mean size.", "They agree on the sign of each energy that more than one of them gives."], "rates_per_second": {"about": "At 25, 100, 250 and 400 °C, for crossing one copy of that saddle from the site that its barrier counts from, by transition-state theory with no tunnelling or recrossing. Every method takes r²SCAN+rVV10's prefactors, which treat the adatom alone, on a held slab, as a quantum harmonic oscillator. The prefactors haven't been checked against measurements, and an error of 0.1 eV in a barrier changes a rate 49-fold at 25 °C and 5.6-fold at 400 °C.", "hopping, in the easiest direction": {"prefactor": "4.6e11, 4.6e11, 4.6e11, 4.6e11 (from vibrations of 1.2, 1.2 and 8.3 THz at the site, and 3.9 and 7.2 THz across the saddle)", "note": "The barrier is under 3 kT from 400 °C in r²SCAN+rVV10. The motion is then no longer by separate hops, and the rate is only a scale.", "r²SCAN+rVV10": "9.0e8, 3.2e9, 1.3e10, 2.9e10", "rev-vdW-DF2": "2.7e8, 1.2e9, 6.6e9, 1.7e10", "RPBE": "2.9e7, 2.0e8, 1.9e9, 6.3e9", "fastest_over_slowest": "31, 15, 7, 4.6"}}, "routes_in_r²SCAN+rVV10": {"barrier for hopping, in the easiest direction": "Routes of this height span the whole plane. On the corrected potential one of them has 2 moves, of 1.6 and 1.6 Å, and advances by (-3.2, 0.0) Å."}, "sites_and_saddles_in_r²SCAN+rVV10": {"lowest site": {"nearest_neighbours_A": "1 C at 1.85, 1 Ta at 2.87, 3 Ta at 2.88", "height_over_the_clean_slab's_outermost_atom_A": 1.67, "most_displaced_atom_of_the_slab": "C, by 0.18 Å", "adatom's_Bader_charge_e": -0.41, "adatom's_Hirshfeld_moment_muB": 0.0, "change_in_the_work_function_eV": -0.21, "atoms_around_the_adatom_A": "Ru 0.00 0.00 0.00; C 0.01 0.00 -1.85; Ta -1.60 -1.60 -1.77; Ta -1.60 1.61 -1.77; Ta 1.61 -1.60 -1.77; Ta 1.61 1.61 -1.77; C -3.16 0.00 -1.68; C 0.01 -3.16 -1.68; C 0.01 3.16 -1.68; C 3.17 0.00 -1.68; Ta 0.01 0.00 -3.89"}, "saddle of the hop": {"energy_over_the_lowest_site_eV": 0.16, "nearest_neighbours_A": "1 C at 2.00, 2 Ta at 2.45", "height_over_the_clean_slab's_outermost_atom_A": 1.62, "most_displaced_atom_of_the_slab": "Ta, by 0.13 Å", "adatom's_Bader_charge_e": -0.24, "adatom's_Hirshfeld_moment_muB": 0.0, "change_in_the_work_function_eV": -0.12, "adatom's_rough_share_of_the_motion_along_the_path": 0.82, "atoms_around_the_adatom_A": "Ru 0.00 0.00 0.00; C -1.18 0.00 -1.62; Ta 0.43 -1.68 -1.73; Ta 0.43 1.68 -1.73; C 2.01 0.00 -1.56; Ta -2.77 -1.60 -1.78; Ta -2.77 1.60 -1.78; C -1.16 -3.16 -1.62; C -1.16 3.16 -1.62; Ta -1.13 0.00 -3.85; C 2.00 -3.17 -1.64; C 2.00 3.17 -1.64"}, "other site 1": {"energy_over_the_lowest_site_eV": 0.128, "nearest_neighbours_A": "2 C at 2.16, 2 Ta at 2.42", "height_over_the_clean_slab's_outermost_atom_A": 1.58, "most_displaced_atom_of_the_slab": "Ta, by 0.14 Å", "adatom's_Bader_charge_e": -0.16, "adatom's_Hirshfeld_moment_muB": 0.0, "change_in_the_work_function_eV": -0.19, "atoms_around_the_adatom_A": "Ru 0.00 0.00 0.00; C 1.57 0.00 -1.48; C -1.58 0.00 -1.48; Ta 0.00 -1.71 -1.71; Ta 0.00 1.71 -1.71; C 1.58 -3.17 -1.60; C -1.58 -3.17 -1.60; C 1.58 3.17 -1.60; C -1.58 3.17 -1.60; Ta 3.17 -1.58 -1.74; Ta 3.17 1.58 -1.74; Ta -3.17 -1.58 -1.74; Ta -3.17 1.58 -1.74; Ta 1.55 0.00 -3.84; Ta -1.55 0.00 -3.84; C 0.00 -1.59 -3.84; C 0.00 1.59 -3.84"}}, "clean_surface": {"work_function_eV": {"r²SCAN+rVV10": 3.59, "rev-vdW-DF2": 3.88, "RPBE": 3.41}, "top_layer's_d_band_centre_from_the_Fermi_level_eV": {"r²SCAN+rVV10": {"Ta": 0.7}}}, "free_atom": {"moment_muB": {"r²SCAN+rVV10": 4.0, "rev-vdW-DF2": 4.0, "RPBE": 4.0}}, "run_times": ["r²SCAN+rVV10 relaxation of a clean slab (72 atoms): 499 s on 16 vCPUs (AMD EPYC).", "search for sites and paths on the learned potential PET-MAD-S v1.6.0 (73 atoms): 109 s on 8 vCPUs (AMD EPYC).", "r²SCAN+rVV10 single points that steer the search in the DFT code, 2 runs (73 atoms): 447 to 652 s each on 16 vCPUs (AMD EPYC).", "search for sites and paths on the learned potential PET-MAD-S v1.6.0, corrected to the DFT points so far, 3 runs (73 atoms): 118 to 164 s each on 8 vCPUs (AMD EPYC, Intel Xeon).", "r²SCAN+rVV10 points that settle a minimum, and its search for lower states, in the DFT code, 3 runs (73 atoms): 936 to 1,521 s each on 16 vCPUs (Intel Xeon).", "r²SCAN+rVV10 points that settle a saddle, and its search for lower states, in the DFT code (73 atoms): 1,111 s on 16 vCPUs (Intel Xeon).", "r²SCAN+rVV10 single point of a clean slab, with the search for lower states, in the DFT code (72 atoms): 606 s on 16 vCPUs (Intel Xeon).", "r²SCAN+rVV10 states of a free atom in the DFT code (1 atoms): 40 s on 8 vCPUs (AMD EPYC).", "r²SCAN+rVV10 single points for the adatom's vibrations in the DFT code, 2 runs (73 atoms): 467 to 532 s each on 16 vCPUs (AMD EPYC, Intel Xeon).", "rev-vdW-DF2 relaxation of a clean slab, 2 runs (72 atoms): 44 to 298 s each on 16 vCPUs (AMD EPYC).", "rev-vdW-DF2 single point of a clean slab, with the search for lower states, in the DFT code (72 atoms): 289 s on 16 vCPUs (AMD EPYC).", "rev-vdW-DF2 states of a free atom in the DFT code (1 atoms): 24 s on 8 vCPUs (AMD EPYC).", "rev-vdW-DF2 points that settle a minimum, and its search for lower states, in the DFT code, 2 runs (73 atoms): 458 to 484 s each on 16 vCPUs (AMD EPYC, Intel Xeon).", "rev-vdW-DF2 points that settle a saddle, and its search for lower states, in the DFT code (73 atoms): 596 s on 16 vCPUs (Intel Xeon).", "RPBE relaxation of a clean slab, 2 runs (72 atoms): 25 to 300 s each on 16 vCPUs (AMD EPYC).", "RPBE single point of a clean slab, with the search for lower states, in the DFT code (72 atoms): 260 s on 16 vCPUs (AMD EPYC).", "RPBE states of a free atom in the DFT code (1 atoms): 16 s on 8 vCPUs (AMD EPYC).", "RPBE points that settle a minimum, and its search for lower states, in the DFT code, 2 runs (73 atoms): 636 to 684 s each on 16 vCPUs (Intel Xeon).", "RPBE points that settle a saddle, and its search for lower states, in the DFT code (73 atoms): 516 s on 16 vCPUs (Intel Xeon)."]}